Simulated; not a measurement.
{"formula": "Tl2Nb6VCl18", "space_group": "R-3", "property": "surface energy and band edges", "of": {"face": "(0 0 0 1)", "terminations": ["TlCl3 (out of TlCl6), with V at 1.45 Å beneath it as cut", "3 Cl (out of TlCl6), with 3 Nb at 1.62 Å beneath it as cut"]}, "method": {"name": "r²SCAN+U (U = 1 eV on V) on a slab", "program": "dft"}, "notes": ["The cut shares one plane's atoms unevenly between the two sides, and a face that ends in a whole plane can have very different values.", "The cut breaks 12.3 Tl–Cl (3.44 to 3.48 Å) and 4.1 Nb–Cl (2.65 Å) bonds per nm², for the two new faces together.", "The slab's two sides differ, so its energy and stress are their means, and any pair of numbers is in the order of the terminations.", "With a U, the d or f electrons at a face may have several states, and no other was sought.", "The slab is bare and stoichiometric. A learned potential (PET-OMat) chose its cut.", "The values leave out spin–orbit coupling.", "The remaining notes are on the crystal's structure and ground state.", "In our tests on five chlorides and bromides, the gap in r²SCAN with a U was up to 1.5 eV too narrow.", "r²SCAN+U can choose the wrong magnetic order, or give one to a crystal that really has none."], "caution": "Some of these results are doubtful; see the notes after them.", "structure": {"cell": {"a": 9.202, "c": 25.345}, "sites": [["Tl", "6c", 0, 0, 0.278], ["Nb", "18f", 0.0439, 0.2016, 0.547], ["V", "3a", 0, 0, 0], ["Cl", "18f", 0.029, 0.2409, 0.9419], ["Cl", "18f", 0.0482, 0.2442, 0.1675], ["Cl", "18f", 0.0508, 0.2364, 0.389]], "relaxed_in": "r²SCAN+U (U = 1 eV on V)", "starting_structure": "a measured one from the Crystallography Open Database", "slab": {"atoms": 81, "thickness_A": 25.3, "surface_cell": {"a": 9.2, "b": 9.2, "gamma": 120.0}}}, "values": {"mean_surface_energy_J_per_m2": null, "ionisation_energy_eV": null, "electron_affinity_eV": null}, "ground_state": {"method": "r²SCAN+U", "program": "dft", "energy_above_hull_meV_per_atom": 2, "magnetic_order": "ferromagnetic", "kind_of_order_is_decided_in_this_method": false}, "notes_on_the_results": {"notes": ["As cut, the slab has an electric field inside, from a polar cut or from charge that passes between its sides, and it wasn't relaxed. Another termination of this face needn't have one. Such a field tilts a slab's levels, and makes its energy depend on its thickness. So its figures are unreliable, and none is given as a value.", "The remaining notes are on the crystal's structure and ground state.", "The magnetic order is undecided, since the lowest states are too close to rank with confidence. The spins lie 9.2 Å or more apart and hardly couple, so they would be paramagnetic at all but the lowest temperatures."], "on_the_method": {"known_error": "None applies, since it gives no value."}}, "run_times": {"this_property": ["The learned potential PET-OMat, first guess at the structure, which DFT may not use (27 atoms): 18 s on 4 vCPUs (AMD EPYC).", "The learned potential PET-OMat, screening and relaxations of candidate slabs, 5 runs: from 66 s (at most 96 atoms, 1 face) to 6.5 min (at most 96 atoms, 9 faces) on 16 vCPUs, summing to 17 min.", "r²SCAN+U relaxation in a fixed cell, 6 runs (spin-polarised, cell with vacuum): from 83 s (54 atoms, 9 k-points, 5 steps) to 5.5 min (135 atoms, 6 k-points, 5 steps) on 16 vCPUs (AMD EPYC), summing to 23 min.", "r²SCAN+U single point, 19 runs (spin-polarised): from 16 s (27 atoms, 4×4×4 k-mesh) to 7.8 min (81 atoms, 36 k-points, cell with vacuum) on 16 vCPUs (AMD EPYC), summing to 46 min.", "r²SCAN+U single point with band energies, 4 runs (spin-polarised): from 14 s (27 atoms, 50 k-points, bands at 1 k-point) to 8.0 min (135 atoms, 9 k-points, bands at 14 k-points, cell with vacuum) on 16 vCPUs (AMD EPYC), summing to 17 min.", "r²SCAN+U single point with band energies (27 atoms, 16 k-points, bands at 1 k-point, spin-polarised): 20 s on 4 vCPUs (AMD EPYC).", "HSE06 single point with band energies (27 atoms, 16 k-points, bands at 1 k-point, spin-polarised): 65 s on 16 vCPUs (AMD EPYC).", "PBEsol+U single point (27 atoms, 9 k-points, spin-polarised): 25 s on 4 vCPUs (AMD EPYC).", "HSE06 single point (27 atoms, 16 k-points, spin-polarised): 5.3 min on 16 vCPUs (AMD EPYC).", "HSE06 single point, 3 runs (4 k-points, spin-polarised, cell with vacuum): from 3.9 min (54 atoms) to 16 min (81 atoms) on 16 vCPUs (AMD EPYC), summing to 24 min.", "Together these used 36 vCPU-hours.", "These runs were for 5 cuts of its faces together."]}}